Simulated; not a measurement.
{"formula": "Cu2CdGeTe3S", "space_group": "Cm", "property": "piezoelectric response", "method": {"name": "r²SCAN+rVV10, from the Berry phases and stresses of strained cells, the Born charges and the vibrations at Γ, at 0 K, with the response to a field in r²SCAN", "program": "dft", "known_error": "In our tests of r²SCAN on three crystals like wurtzite, d₃₃ was 2 to 20% from the measured one, and a soft crystal's coefficients, or those whose electrons' and atoms' parts largely cancel, can be much further off."}, "notes": ["The coefficients are the independent ones of one domain, in Voigt's notation, with x along a and y in the plane of a and b. e is for a held strain, and d for a free crystal.", "The values leave out spin–orbit coupling.", "The remaining notes are on the crystal's structure and ground state.", "The ground state's two gaps alone don't show whether spin–orbit coupling has inverted the bands.", "r²SCAN+rVV10 puts Cu's and Ag's filled d levels too high, so such a compound's gap is typically 0.6 to 1.1 eV too narrow, and can close."], "caution": "Some of these results are doubtful; see the notes after them.", "structure": {"cell": {"a": 8.445, "b": 8.477, "c": 7.086, "beta": 125.56}, "sites": [["Cu", "4b", 0, 0.2242, 0], ["Cd", "2a", 0.4713, 0, 0.4572], ["Ge", "2a", 0.0076, 0, 0.4664], ["Te", "2a", 0.6253, 0, 0.1921], ["Te", "4b", 0.1309, 0.2377, 0.7524], ["S", "2a", 0.0962, 0, 0.2144]], "relaxed_in": "r²SCAN+rVV10", "starting_structure": "a calculated one from the Open Quantum Materials Database"}, "values": {"largest_longitudinal_e_C_per_m2": null, "largest_longitudinal_d_pC_per_N": null, "largest_shear_d_pC_per_N": null, "size_of_hydrostatic_d_pC_per_N": null, "largest_longitudinal_g_mV_m_per_N": null, "largest_thickness_coupling_k2_percent": null, "largest_shear_thickness_coupling_k2_percent": null, "largest_clamped_film_e31f_C_per_m2": null, "largest_harvesting_figure_GPa": null, "e_C_per_m2": null, "d_pC_per_N": null}, "ground_state": {"method": "r²SCAN+rVV10", "program": "dft", "energy_above_hull_meV_per_atom": 34, "magnetic_order": "none"}, "notes_on_the_results": {"notes": ["The numbers that follow are only as calculated, and are too unsure to count as results. In r²SCAN+rVV10 the least direct gap is only 0.26 eV, under our limit of 0.3 eV, below which the response to a field may not be converged.", "Piezoelectric stress coefficients, with x along a and y in the plane of a and b: e₁₁ = −0.06, e₁₂ = 0.01, e₁₃ = −0.01, e₁₅ = −0.01, e₂₄ = 0.03, e₂₆ = 0.09, e₃₁ = 0.07, e₃₂ = 0.02, e₃₃ = 0.05 and e₃₅ = −0.02 C/m².", "Elastic constants, with the atoms free and no field: C₁₁ = 96.4, C₁₂ = 31.8, C₁₃ = 50.3, C₂₂ = 101, C₂₃ = 49.1, C₃₃ = 76.3, C₄₄ = 32.3, C₅₅ = 32.0, C₆₆ = 15.2, C₁₅ = −1.6, C₂₅ = 1.0, C₃₅ = −1.2 and C₄₆ = −0.7 GPa.", "The longitudinal e is largest in size along (x, y, z) = (−0.83, 0.00, 0.56), at +0.07 C/m². Of that, +0.76 comes from the electrons with the atoms held, and −0.69 from the atoms' shifts.", "A plate's most nearly longitudinal thickness vibration has a coupling k² of under 0.1%, however the plate is cut. A shear thickness vibration's k² is up to 0.4%, with the normal along b. Its motion is along (x, y, z) = (1.00, 0.00, 0.04), with an e of 0.09 C/m² in size and a stiffness at zero field of 15.2 GPa. The static permittivity along that normal is 15.8.", "In a film that its substrate holds in the plane, the transverse coefficient e₃₁,f, which is the charge on its faces for a stretch in the plane, is up to 0.13 C/m² in size, with the film's normal along (x, y, z) = (0.45, 0.89, 0.00). With that normal, e₃₁,f is −0.13 C/m² for a stretch along (x, y, z) = (0.88, −0.45, 0.18), against −0.04 for one across that. Of the −0.13, +0.15 comes from the electrons with the atoms held, and −0.28 from the atoms' shifts. The harvesting figure e₃₁,f²/ε is up to 0.1 GPa, with the normal along (x, y, z) = (0.46, 0.89, −0.04), where the film's relative permittivity is 15.6.", "In size, the largest longitudinal d is 2.2 pC/N, along (x, y, z) = (0.54, 0.84, 0.09). The largest voltage coefficient g of a plate with electrodes on its faces, which is d over the free crystal's permittivity, both along its normal, is 15.9 mV m/N, along (x, y, z) = (0.55, 0.83, 0.10). The largest shear coefficient of any cut is 5.8 pC/N in size, with the field along b, and the shear in a plane that contains the field. The hydrostatic coefficient, which is the polarisation that an equal pressure on all sides gives, is 0.8 pC/N in size.", "No total e here reaches 0.1 C/m², and two programs' values can differ by 0.02 C/m², so e and the figures that follow from it are rough."]}, "run_times": {"this_property": ["r²SCAN+rVV10 finite-difference Γ-point phonons with their ground state (8 atoms, 200 k-points): 3.9 min on 16 vCPUs (AMD EPYC).", "r²SCAN DFPT permittivity and Born charges with their ground state (8 atoms, 200 k-points, further k-points of its own for the field's response): 2.9 min on 16 vCPUs (AMD EPYC).", "r²SCAN+rVV10 single point with Berry-phase polarisation, 9 runs (8 atoms, 448 k-points): 63 s to 2.0 min each on 16 vCPUs (AMD EPYC), summing to 13 min.", "Together these used 5.3 vCPU-hours."]}}